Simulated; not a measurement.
{"formula": "Y2RhPt3Ga4", "space_group": "P-4m2", "property": "relaxed structure and formation energy", "method": {"name": "r²SCAN", "program": "dft", "known_error": "On alloys and other crystals with few anions or none in our tests, it missed measured formation enthalpies by 0.05 eV per atom and volumes by 1.5% on average. Its competing phases and elements may have used any of our builds. Put on one zero, their energies agreed within 0.13 meV per atom in nine of ten, but about one magnetic run in fifty ended in another state."}, "notes": ["A learned potential took the relaxation's first steps, and DFT finished it. No distortion of lower symmetry was looked for, except any that an order of spins or orbitals brings, so the crystal may be unstable against one.", "The values with spin–orbit coupling rest on a further run, with no atom moved. All the others leave it out.", "The hull is built from a list of measured and predicted phases of these elements, in the same method. Most of those were relaxed by a learned potential and then loosely by DFT, which in a few left the potential's cell as it was.", "In our tests the cohesive energies of 22 transition metals missed by 0.4 eV per atom on average, and a compound carries its elements' errors in proportion.", "The states at the Fermi level are averaged over about 0.1 eV.", "A label such as Pt1 counts that element's sites, in the structure's order.", "The formation energy is relative to hcp Y (ferromagnetic in r²SCAN, unlike the real metal; the moments lower that metal by about 40 meV per Y atom), fcc Rh, fcc Pt and α-Ga.", "Our list of phases has no other structure of this formula, so none was compared."], "values": {"formation_energy_eV_per_atom": -1.029, "energy_above_hull_meV_per_atom": 11, "cohesive_energy_eV_per_atom": 5.24, "band_gap_eV": 0.0, "states_at_fermi_level_per_eV_per_atom": 0.61, "unenhanced_sommerfeld_coefficient_mJ_per_K2_per_mol_of_atoms": 1.45, "density_g_per_cm3": 10.47, "volume_Å3_per_atom": 18.16, "magnetic_order": "none", "formation_energy_with_spin_orbit_eV_per_atom": -1.019, "band_gap_with_spin_orbit_eV": 0.0, "states_at_fermi_level_with_spin_orbit_per_eV_per_atom": 0.57, "dimensions_of_bonding": 3, "is_polar": false, "nearest_neighbours_Å": {"Pt–Ga": 2.45, "Rh–Ga": 2.48, "Y–Pt": 3.19}, "neighbours": {"Y": "6 Pt (4 at 3.19 and 2 at 3.31 Å), 8 Ga (4 at 3.19 and 4 at 3.38 Å) and 2 Rh at 3.31 Å", "Rh": "4 Ga at 2.48 Å, 4 Pt at 2.94 Å and 4 Y at 3.31 Å [distorted cuboctahedron]", "Pt1": "4 Ga at 2.48 Å, 4 Rh at 2.94 Å and 4 Y at 3.31 Å [distorted cuboctahedron]", "Pt2": "5 Ga (1 at 2.45 and 4 at 2.53 Å) and 4 Y at 3.19 Å", "Ga1 and Ga2": "4 Pt at 2.53 Å, 4 Ga at 2.94 Å and 4 Y at 3.38 Å [distorted cuboctahedron]", "Ga3": "3 Pt (1 at 2.45 and 2 at 2.48 Å), 2 Rh at 2.48 Å and 4 Y at 3.19 Å"}, "lowest_mixture_of_other_formulas": [{"formula": "Y4Pt7Ga6", "space_group": "Im-3m", "share_of_atoms": 0.567, "formation_energy_eV_per_atom": -1.127, "structure_is_from": "our own calculations"}, {"formula": "RhGa", "space_group": "Pm-3m", "share_of_atoms": 0.2, "formation_energy_eV_per_atom": -0.727, "structure_is_from": "the Materials Project"}, {"formula": "YPtGa2", "space_group": "Cmcm", "share_of_atoms": 0.133, "formation_energy_eV_per_atom": -1.015, "structure_is_by_analogy": true}, {"formula": "YPtGa", "space_group": "Pnma", "share_of_atoms": 0.1, "formation_energy_eV_per_atom": -1.203, "structure_is_from": "the Materials Project"}], "energy_above_that_mixture_meV_per_atom": 11}, "structure": {"cell": {"a": 4.163, "c": 10.476}, "sites": [["Y", "2g", 0, 0.5, 0.2459], ["Rh", "1a", 0, 0, 0], ["Pt", "1b", 0.5, 0.5, 0], ["Pt", "2g", 0, 0.5, 0.6378], ["Ga", "1c", 0.5, 0.5, 0.5], ["Ga", "1d", 0, 0, 0.5], ["Ga", "2g", 0, 0.5, 0.8713]], "relaxed_in": "r²SCAN", "before_relaxation": {"source": "a calculated one from the Alexandria database", "space_group": "P-4m2", "cell": {"a": 4.161, "c": 10.74}, "sites": [["Y", "2g", 0, 0.5, 0.2456], ["Rh", "1a", 0, 0, 0], ["Pt", "1b", 0.5, 0.5, 0], ["Pt", "2g", 0, 0.5, 0.6392], ["Ga", "1c", 0.5, 0.5, 0.5], ["Ga", "1d", 0, 0, 0.5], ["Ga", "2g", 0, 0.5, 0.87]]}}, "notes_on_the_results": {"notes": ["No lower state came from starting with parallel or opposed spins."]}, "run_times": {"relaxation_and_ground_state": ["The learned potential PET-MAD, first guess at the structure, which DFT may not use (10 atoms): 17 s on 4 vCPUs (AMD EPYC).", "r²SCAN single point, 8 runs (10 atoms): from 12 s (216 k-points, light settings) to 31 s (196 k-points, spin-polarised, light settings) on 4 vCPUs, summing to 2.7 min.", "r²SCAN single point, 4 runs (20 atoms, spin-polarised, light settings): from 16 s (98 k-points) to 27 s (108 k-points) on 16 vCPUs (AMD EPYC), summing to 82 s.", "r²SCAN relaxation (10 atoms, 200 k-points, 7 steps): 48 s on 4 vCPUs (AMD EPYC).", "r²SCAN relaxation (10 atoms, 486 k-points, 5 steps): 15 s on 16 vCPUs (AMD EPYC).", "r²SCAN single point with band energies (10 atoms, 256 k-points, bands at 126 k-points): 12 s on 16 vCPUs (AMD EPYC).", "r²SCAN single point with density of states (10 atoms, 147 k-points, 1,176-point k-mesh for the density of states): 55 s on 4 vCPUs (Intel Xeon).", "r²SCAN+SOC single point with density of states (10 atoms, 147 k-points, 1,176-point k-mesh for the density of states): 38 s on 16 vCPUs (AMD EPYC).", "Together these used 58 vCPU-minutes."]}}